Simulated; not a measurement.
{"formula": "CsGeB3O7", "space_group": "Pna2_1", "property": "formation and cohesive energy", "units": {"formation energy": "eV per atom", "cohesive energy": "eV per atom"}, "notes": ["The measured volume is a single paper's, mostly at room temperature, and other papers' can differ from it by 1 or 2%.", "These energies are for 0 K, without zero-point motion, and without spin–orbit coupling unless their method names it.", "The starting structure is a measured one from the Crystallography Open Database, with 48 atoms in the primitive cell.", "A method without structure_from relaxed the crystal itself. Its time sums all of its runs on this crystal, with any search of magnetic orders. A method with structure_from starts from that ground state, whose runs its time leaves out, and so does one with relaxed_again_from, which then relaxes the crystal by its own method. Runs on elements and free atoms, which many crystals share, are mostly left out too. Machines differ, so like runs' times can differ severalfold. K-points are counted before symmetry."], "calculated": {"the local density approximation": [{"method": "LDA", "program": "our DFT code", "notes": ["Its PAW files were made for PBE, and in tests two programs' LDA formation energies typically differed by 0.01 eV per atom, and by 0.02 in oxides."], "values": {"formation energy": -2.52}, "volume_above_measured_percent": -5.5, "vCPU_hours": 0.85, "longest_run": "Our DFT code, LDA single point (48 atoms, 16 k-points, spin-polarised): 2.7 min on 4 vCPUs (Intel Xeon)"}], "GGAs": [{"method": "BLYP", "program": "our DFT code", "values": {"formation energy": -2.31}, "volume_above_measured_percent": 12.9, "vCPU_hours": 1.3, "longest_run": "Our DFT code, BLYP single point (48 atoms, 16 k-points, spin-polarised): 3.0 min on 4 vCPUs (Intel Xeon)"}, {"method": "PBE", "program": "VASP 6.6.1", "values": {"formation energy": -2.229}, "volume_above_measured_percent": 7.1}, {"method": "PBE", "program": "our DFT code", "values": {"formation energy": -2.23}, "volume_above_measured_percent": 7.3, "vCPU_hours": 0.97, "longest_run": "Our DFT code, PBE single point (48 atoms, 16 k-points, spin-polarised): 2.9 min on 4 vCPUs (Intel Xeon)"}, {"method": "PBEsol", "program": "our DFT code", "values": {"formation energy": -2.294}, "volume_above_measured_percent": 0.7, "vCPU_hours": 1.0, "longest_run": "Our DFT code, PBEsol single point (48 atoms, 16 k-points, spin-polarised): 3.0 min on 4 vCPUs (Intel Xeon)"}, {"method": "PBEsol", "program": "VASP 6.6.1", "values": {"formation energy": -2.298}, "volume_above_measured_percent": 0.6}, {"method": "revPBE", "program": "our DFT code", "values": {"formation energy": -2.116}, "volume_above_measured_percent": 14.3, "vCPU_hours": 0.75, "longest_run": "Our DFT code, revPBE single point (48 atoms, 16 k-points, spin-polarised): 1.8 min on 4 vCPUs (Intel Xeon)"}, {"method": "RPBE", "program": "our DFT code", "values": {"formation energy": -2.112}, "volume_above_measured_percent": 15.4, "vCPU_hours": 1.2, "longest_run": "Our DFT code, RPBE single point (48 atoms, 16 k-points, spin-polarised): 3.0 min on 4 vCPUs (Intel Xeon)"}], "GGAs with dispersion forces": [{"method": "BEEF-vdW", "program": "VASP 6.6.1", "values": {"formation energy": -2.23}, "volume_above_measured_percent": 7.1}, {"method": "optB86b-vdW", "program": "VASP 6.6.1", "values": {"formation energy": -2.35}, "volume_above_measured_percent": -0.4}, {"method": "optB88-vdW", "program": "VASP 6.6.1", "values": {"formation energy": -2.408}, "volume_above_measured_percent": 0.0}, {"method": "PBE+D3", "program": "our DFT code", "values": {"formation energy": -2.259}, "volume_above_measured_percent": 1.9, "vCPU_hours": 0.97, "longest_run": "Our DFT code, PBE+D3 single point (48 atoms, 16 k-points, spin-polarised): 2.9 min on 4 vCPUs (Intel Xeon)"}, {"method": "rev-vdW-DF2", "program": "VASP 6.6.1", "values": {"formation energy": -2.338}, "volume_above_measured_percent": 0.0}, {"method": "revPBE+D3", "program": "our DFT code", "values": {"formation energy": -2.168}, "volume_above_measured_percent": 3.3, "vCPU_hours": 0.67, "longest_run": "Our DFT code, revPBE+D3 single point (48 atoms, 16 k-points, spin-polarised): 1.8 min on 4 vCPUs (Intel Xeon)"}, {"method": "rVV10", "program": "VASP 6.6.1", "values": {"formation energy": -2.327}, "volume_above_measured_percent": 0.6}, {"method": "vdW-DF-cx", "program": "VASP 6.6.1", "values": {"formation energy": -2.308}, "volume_above_measured_percent": -0.3}, {"method": "vdW-DF2", "program": "VASP 6.6.1", "values": {"formation energy": -2.39}, "volume_above_measured_percent": 6.1}, {"method": "vdW-DF3-opt2", "program": "VASP 6.6.1", "values": {"formation energy": -2.365}, "volume_above_measured_percent": -0.9}], "meta-GGAs": [{"method": "LAK", "program": "VASP 6.6.1", "values": {"formation energy": -2.388}, "volume_above_measured_percent": 1.1}, {"method": "MS2", "program": "VASP 6.6.1", "values": {"formation energy": -2.297}, "volume_above_measured_percent": 1.1}, {"method": "revTPSS", "program": "VASP 6.6.1", "notes": ["In our tests this functional took one or more elements, which it isn't run on, to energies that seem too low by over 0.1 eV per atom. A compound could do the same."], "values": {"formation energy": -2.227}, "volume_above_measured_percent": 4.5}, {"method": "r²SCAN", "program": "our DFT code", "values": {"formation energy": -2.402, "cohesive energy": 5.99}, "volume_above_measured_percent": 0.9, "vCPU_hours": 0.48, "longest_run": "Our DFT code, r²SCAN single point with band energies (48 atoms, 16 k-points, bands at 47 k-points): 32 s on 16 vCPUs (AMD EPYC)"}, {"method": "r²SCAN", "program": "VASP 6.6.1", "values": {"formation energy": -2.391, "cohesive energy": 5.95}, "volume_above_measured_percent": 1.0}, {"method": "r²SCAN", "program": "ABINIT 10.8.3", "notes": ["With this program's PAW files, the formation energies of some oxides, nitrides and fluorides lay 0.04 to 0.07 eV per atom from another program's in tests."], "values": {"formation energy": -2.381}, "volume_above_measured_percent": 1.3}, {"method": "r²SCAN+D3", "program": "our DFT code", "values": {"formation energy": -2.418}, "volume_above_measured_percent": -1.1, "vCPU_hours": 1.0, "longest_run": "Our DFT code, r²SCAN+D3 relaxation (48 atoms, 16 k-points, 7 steps): 88 s on 16 vCPUs (Intel Xeon)"}, {"method": "r²SCAN+D4", "program": "our DFT code", "values": {"formation energy": -2.42}, "volume_above_measured_percent": -0.8, "vCPU_hours": 1.0, "longest_run": "Our DFT code, r²SCAN+D4 single point with band energies (48 atoms, 16 k-points, bands at 47 k-points): 90 s on 16 vCPUs (Intel Xeon)"}, {"method": "r²SCAN+rVV10", "program": "our DFT code", "values": {"formation energy": -2.437, "cohesive energy": 6.08}, "volume_above_measured_percent": -2.2, "vCPU_hours": 0.76, "longest_run": "Our DFT code, r²SCAN+rVV10 single point with band energies (48 atoms, 16 k-points, bands at 54 k-points): 54 s on 16 vCPUs (Intel Xeon)"}, {"method": "SCAN", "program": "VASP 6.6.1", "values": {"formation energy": -2.414}, "volume_above_measured_percent": -0.1}], "hybrid functionals": [{"method": "B3LYP", "program": "our DFT code", "values": {"formation energy": -2.425}, "volume_above_measured_percent": 8.4, "vCPU_hours": 2.0, "longest_run": "Our DFT code, B3LYP relaxation (48 atoms, 8 k-points, 8 steps): 2.8 min on 16 vCPUs (AMD EPYC)"}, {"method": "HSE06", "program": "our DFT code", "values": {"formation energy": -2.326}, "volume_above_measured_percent": 4.1, "vCPU_hours": 1.9, "longest_run": "Our DFT code, HSE06 relaxation (48 atoms, 8 k-points, 7 steps): 96 s on 16 vCPUs (AMD EPYC)"}, {"method": "HSE06", "program": "VASP 6.6.1", "values": {"formation energy": -2.33}, "volume_above_measured_percent": 3.9}, {"method": "HSE06+D3", "program": "our DFT code", "values": {"formation energy": -2.362}, "volume_above_measured_percent": -1.4, "vCPU_hours": 2.9, "longest_run": "Our DFT code, r²SCAN+rVV10 single point with band energies (48 atoms, 16 k-points, bands at 54 k-points): 3.1 min on 16 vCPUs (Intel Xeon)"}, {"method": "HSEsol", "program": "our DFT code", "values": {"formation energy": -2.387}, "volume_above_measured_percent": -0.6, "vCPU_hours": 9.4, "longest_run": "Our DFT code, HSEsol relaxation (48 atoms, 8 k-points, 7 steps): 27 min on 16 vCPUs (Intel Xeon)"}, {"method": "PBE0", "program": "our DFT code", "values": {"formation energy": -2.33}, "volume_above_measured_percent": 3.9, "vCPU_hours": 2.6, "longest_run": "Our DFT code, PBE0 relaxation (48 atoms, 8 k-points, 8 steps): 3.4 min on 16 vCPUs (AMD EPYC)"}, {"method": "r²SCAN0", "program": "our DFT code", "values": {"formation energy": -2.447}, "volume_above_measured_percent": -0.2, "vCPU_hours": 2.4, "longest_run": "Our DFT code, r²SCAN0 relaxation (48 atoms, 8 k-points, 6 steps): 4.1 min on 16 vCPUs (Intel Xeon)"}, {"method": "r²SCANh", "program": "our DFT code", "values": {"formation energy": -2.421}, "volume_above_measured_percent": 0.4, "vCPU_hours": 2.7, "longest_run": "Our DFT code, r²SCANh relaxation (48 atoms, 8 k-points, 5 steps): 3.6 min on 16 vCPUs (Intel Xeon)"}]}, "without_a_value": [{"methods": ["AM05 in VASP"], "why": "It ran, and gave no value of this that we count. Its report says: Elemental O couldn't be calculated in AM05, so there is no formation energy."}, {"methods": ["r²SCAN-L in VASP"], "why": "Our set-up doesn't run it."}, {"methods": ["OFR2 in VASP"], "why": "Our set-up doesn't run it."}]}